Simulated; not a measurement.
{"formula": "Pd3Bi2P", "space_group": "Cmcm", "property": "electric field gradients and quadrupole couplings", "method": {"name": "r²SCAN", "program": "dft", "known_error": "In our tests on 74 crystals, 83 quadrupole couplings of various elements lay typically 10% from the measured ones, and within 25% four times in five, though small ones can be far off."}, "notes": ["The gradients are for atoms at rest. Vzz is the tensor's principal value of largest size. A coupling is the size of eQVzz/h, for the isotope's tabulated quadrupole moment Q (Stone, IAEA, INDC(NDS)-0833, 2021, and for Bi arXiv:2503.19488). A site's number counts its element's sites in the structure's order. The gradients are calculated with harder PAW data than usual, which can change the gradients at elements other than Bi by about a tenth.", "Spin–orbit coupling is left out, which can move the gradients at and beside Bi. In our tests it moved some heavy elements' by next to nothing, and Bi's in Bi₂Se₃ by over half."], "caution": "Some of these results are doubtful; see the notes after them.", "structure": {"cell": {"a": 11.392, "b": 7.909, "c": 5.577}, "sites": [["Pd", "4c", 0, 0.0599, 0.25], ["Pd", "8e", 0.3725, 0, 0], ["Bi", "8g", 0.1757, 0.8283, 0.25], ["P", "4c", 0, 0.3463, 0.25]], "relaxed_in": "r²SCAN", "starting_structure": "a calculated one from the Alexandria database"}, "values": {"sites": {"Pd1": {"Vzz_1e21_V_per_m2": null}, "Pd2": {"Vzz_1e21_V_per_m2": null}, "Bi": {"Vzz_1e21_V_per_m2": 24.8, "asymmetry": 0.29, "Vzz_axis": "along c", "isotope": "209Bi", "quadrupole_coupling_size_MHz": 253, "highest_NQR_line_MHz": 41.8}, "P": {"Vzz_1e21_V_per_m2": -4.54, "asymmetry": 0.67}}}, "ground_state": {"method": "r²SCAN", "program": "dft", "energy_above_hull_meV_per_atom": 102, "magnetic_order": "none"}, "notes_on_the_results": {"notes": ["In 10²¹ V/m², Vzz comes out as −4.73 (asymmetry 0.68) at Pd1 and −5.15 (asymmetry 0.59) at Pd2. That isn't given as a value, since it's what is left of large parts that cancel, on which our codes have disagreed.", "By Löwdin's projections, Bi's p orbital along the axis of Vzz holds 0.97 electrons, and the two across it 1.06 each on average. These counts move charge from anions to cations, so they compare only between sites with like neighbours, and to about 0.03 electron. In our tests an imbalance of under 0.2 electron followed the gradient poorly.", "At P, a coarser mesh of k-points may change the gradient by up to a quarter, or by 0.04 × 10²¹ V/m² where it is small.", "The remaining notes are on the crystal's structure and ground state.", "The crystal's relaxation began in space group C2/c with 12 atoms in the primitive cell, and ended within 0.03 Å of the higher symmetry of space group Cmcm."]}, "run_times": {"this_property": ["r²SCAN single point with electric field gradients, 2 runs (12 atoms, 800 eV cutoff): 20 s (384 k-points) and 1.8 min (720 k-points) on 16 vCPUs.", "r²SCAN single point (12 atoms, 384 k-points): 32 s on 16 vCPUs (Intel Xeon).", "Together these used 43 vCPU-minutes."]}}